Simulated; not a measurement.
{"title": "Dissociative adsorption, on bare InP(110): SiMe₃(NMe₂) dissociates at its bond to NMe₂", "sort": "dissociative adsorption", "process": "Steps of this sort occur in an inhibitor's adsorption for area-selective deposition. These molecules and this surface are one of many combinations that were calculated for comparison, and need not be a working process.", "equation": "SiMe₃(NMe₂) → SiMe₃* + NMe₂*", "notation": "A star marks what is bound to the surface. Me is methyl and NMe₂ is dimethylamido.", "surface": "bare InP(110)", "molecules": ["SiMe₃(NMe₂), (dimethylamino)trimethylsilane (DMATMS)"], "series": [{"series": "on several surfaces: SiMe₃(NMe₂) dissociates at its bond to NMe₂", "what_changes": "the surface", "here": "bare InP(110)"}], "method": {"slab": "The slab was cut from the bulk crystal, with 5 atomic layers and a bare, relaxed back. The lowest 2 are held. The cell has r²SCAN+rVV10's own lattice constants. For this record DFT relaxed all but the 24 held atoms of the slab's 60 (In₃₀P₃₀), in a periodic cell of 12.49 by 11.77 Å at 90° (1.47 nm²) that is 27.5 Å high.", "dft": "Plane-wave PAW DFT in our DFT code, with a cutoff of 510 eV (around which the plane waves fade out), a 2×2 mesh of k-points shifted from Γ by 0.5 and 0.5 of a step, Gaussian smearing of 0.01 eV and a dipole correction. Each gas is one molecule in a box, at the same cutoff. Structures were converged on r²SCAN+rVV10's own forces, to 0.03 eV/Å unless a doubt says otherwise, by our optimiser, in which a learned potential only chooses the next point. Each energy is then a single point with a search for lower electronic states, magnetic ones included. The values in HSE06-D3(BJ), rev-vdW-DF2 and RPBE are such single points on r²SCAN+rVV10's structures, and not those methods' own minima or saddles. RPBE has no dispersion term, so can put a state that dispersion binds, as it does a large adsorbed molecule, far too high.", "search": "Paths were searched with the potential PET-MAD (PET-MAD-S 1.6, learned from r²SCAN without spin), with D3(BJ) added. From 2 choices of reacting atoms it relaxed 224 poses with the bonds half made, tried to climb from 34 of them to saddles, and drove the bonds from 20 other starts, and found 22 paths, repeats included. The choices were of these sorts: with the molecule's Si brought to a P atom bonded to three In, and its N to an In atom bonded to three P, across the bond between those; with the molecule's Si brought to a P atom bonded to four In, and its N to an In atom bonded to three P, across the bond between those. A second learned potential made 146 further searches for saddles and relaxed 200 poses of the adsorbed gas. The path that is given began as the second potential's proposal. 4 of the lowest paths were then tried in DFT. The record gives one that runs downhill from the gas if there is one, and otherwise the lowest, preferring those without side reactions. Each saddle has a negative curvature in DFT, and was followed down on both sides. A lower path, or another reaction altogether, may exist. Any barrier between the gas and the path's start wasn't searched for in DFT.", "zero_point_terms": "They are harmonic, from the vibrations of 13 atoms at and around the reacting bonds, with all the others held. Each is for r²SCAN+rVV10's own states, and needn't suit a method whose value is between others. None is given for a value whose free molecule isn't wholly among those atoms. ", "warnings": "The optimiser's points go through the program's interface for dynamics, which can warn of a trajectory's energy whenever the search jumps to an unrelated structure. A real change of electronic state at a given structure shows against its single point, and is then listed as a doubt."}, "known_errors": ["This sort of step missed our check against measurements. Against 2 measured activation energies of water's and methanol's sticking on Si(001), with zero-point terms added, r²SCAN+rVV10 was off by 0.45 eV on average (123% of their mean size), and too low in each. On the same structures the error was 0.27 eV (74%) in HSE06-D3(BJ), 0.33 eV (92%) in rev-vdW-DF2, 0.15 eV (40%) in RPBE. An apparent activation energy of sticking is only a rough measure of the saddle's energy from the gas. No precursor was checked.", "In 97 random steps of this kind, searched with one potential, a second search with twice the tries found a path more than 0.1 eV lower, or one with no barrier, in 16, where barriers averaged 0.9 eV. Three slower ones hadn't ended, and neither search can find a mechanism that wasn't among its routes.", "On our structures, mostly of non-metals, VASP's single points repeated 133 of r²SCAN+rVV10's barriers to 0.008 eV on average (1% of their mean size), and 159 reaction energies to 0.012 eV (1%). A finer k-mesh moved such values by under 0.01 eV on average (under 1%), and by 0.17 eV at most.", "Energies are electronic ones, extrapolated to no smearing, with no zero-point, thermal or entropy terms and no spin–orbit coupling. They hold for this slab and coverage, and the slab's size wasn't varied for this case."], "reacting_bonds": {"site_and_mechanism": "with the molecule's Si brought to a P atom bonded to three In, and its N to an In atom bonded to three P, across the bond between those", "bonds_to_form": ["Si61–P60", "N75–In50"], "bonds_to_break": ["Si61–N75"], "bonds_free_to_break_or_stay": ["P60–In50"]}, "outcome": "One saddle was found on the path.", "values": [{"quantity": "barrier", "definition": "The energy of the saddle less that of the path's start.", "eV": {"r²SCAN+rVV10": 1.45, "HSE06-D3(BJ)": 1.37, "rev-vdW-DF2": 1.35, "RPBE": 1.41}, "agreement": "The slab's 3 methods with dispersion span 0.10 eV, or 7% of r²SCAN+rVV10's value.", "zero_point_term_to_add_eV": {"r²SCAN+rVV10": -0.03}}, {"quantity": "saddle's energy from the gas", "definition": "The energy of the saddle less that of the reactants apart. It's negative where the saddle lies below the gas's level.", "eV": {"r²SCAN+rVV10": 0.28, "HSE06-D3(BJ)": 0.1, "rev-vdW-DF2": 0.38, "RPBE": 1.64}, "agreement": "The slab's 3 methods with dispersion agree on the sign, and span 0.28 eV, or 100% of r²SCAN+rVV10's value. RPBE, without dispersion, has the same sign as r²SCAN+rVV10."}, {"quantity": "reverse barrier", "definition": "The energy of the saddle less that of the path's end.", "eV": {"r²SCAN+rVV10": 0.85, "HSE06-D3(BJ)": 0.94, "rev-vdW-DF2": 0.79, "RPBE": 0.88}, "agreement": "The slab's 3 methods with dispersion span 0.15 eV, or 18% of r²SCAN+rVV10's value.", "zero_point_term_to_add_eV": {"r²SCAN+rVV10": -0.01}}, {"quantity": "largest rise", "definition": "Each method's own largest rise from one state to a later one, between the reactants and the products, among the states that it calculated. In r²SCAN+rVV10 it's from the path's start to the saddle.", "eV": {"r²SCAN+rVV10": 1.45, "HSE06-D3(BJ)": 1.37, "rev-vdW-DF2": 1.35, "RPBE": 1.64}, "agreement": "The slab's 3 methods with dispersion span 0.10 eV, or 7% of r²SCAN+rVV10's value.", "zero_point_term_to_add_eV": {"r²SCAN+rVV10": -0.03}}, {"quantity": "adsorption energy", "definition": "The energy of the path's start less that of the reactants apart. It's negative where the gas binds, before it reacts. Only places near the reacting sites were searched.", "eV": {"r²SCAN+rVV10": -1.17, "HSE06-D3(BJ)": -1.27, "rev-vdW-DF2": -0.97, "RPBE": 0.23}, "agreement": "The slab's 3 methods with dispersion agree on the sign, and span 0.30 eV, or 26% of r²SCAN+rVV10's value. RPBE, without dispersion, has the opposite sign to r²SCAN+rVV10."}, {"quantity": "reaction energy", "definition": "The energy of the path's end less that of the reactants apart. It's negative where the step releases energy. The product is the minimum in which this path ends, and may not be the lowest.", "eV": {"r²SCAN+rVV10": -0.57, "HSE06-D3(BJ)": -0.83, "rev-vdW-DF2": -0.41, "RPBE": 0.76}, "agreement": "The slab's 3 methods with dispersion agree on the sign, and span 0.42 eV, or 74% of r²SCAN+rVV10's value. RPBE, without dispersion, has the opposite sign to r²SCAN+rVV10."}], "notes": ["A separate search over sites and conformers found no product of this equation alone that lies more than 0.05 eV below this path's.", "No rate is given, since the barrier or the vibrations that were calculated don't support one."], "states": {"about": "All of these are r²SCAN+rVV10's, unless a key names another method. An atom's number is its place in the cell, and a bonded neighbour is any atom within about 1.3 times the sum of the covalent radii, which at a saddle can be a mere contact. Energies count from the surface before the step, with any arriving gas far away. An imaginary wavenumber is from DFT's curvature along a direction that the optimiser's model gave, so its size is a lower limit. A slab's gap and edges are those of the whole thin slab at its k-points, surface states and underside included, so they aren't the material's own. Those points omit Γ, so they can overstate even the slab's gap, and serve only to compare states. Where a molecule has no bound empty level, its LUMO is a state of its box. The dipole is the whole cell's, and is positive where its positive end is on top.", "in_order": [{"state": "the surface before the step", "is": "a minimum", "lengths_Å": {"P60–In50": 2.51}, "bonded_neighbours_Å": {"In50": "P60 2.51, P56 2.51, P44 2.52", "P60": "In50 2.51, In54 2.51, In37 2.57"}, "bader_charges_e": {"In50": 0.87, "P60": -0.82}, "gap_eV": {"r²SCAN+rVV10": 1.87, "HSE06-D3(BJ)": 2.25}, "band_edges_from_the_vacuum_eV": {"r²SCAN+rVV10": {"highest_filled": -5.66, "lowest_empty": -3.79}, "HSE06-D3(BJ)": {"highest_filled": -5.86, "lowest_empty": -3.61}}, "dipole_e_Å": 0.0}, {"state": "the arriving gas", "is": "a molecule of SiC₅H₁₅N", "lengths_Å": {"Si61–N75": 1.73}, "bonded_neighbours_Å": {"Si61": "N75 1.73, C66 1.87, C62 1.87, C70 1.88", "N75": "C76 1.45, C74 1.45, Si61 1.73"}, "bader_charges_e": {"Si61": 3.02, "N75": -1.51}, "homo_lumo_gap_eV": {"r²SCAN+rVV10": 4.76, "HSE06-D3(BJ)": 5.12}}, {"state": "the path's start", "is": "a minimum", "energy_eV": -1.17, "lengths_Å": {"Si61–P60": 3.98, "N75–In50": 2.39, "Si61–N75": 1.82, "P60–In50": 2.54}, "bonded_neighbours_Å": {"In50": "N75 2.39, P56 2.53, P60 2.54, P44 2.60", "P60": "In54 2.50, In37 2.54, In50 2.54", "Si61": "N75 1.82, C62 1.86, C66 1.86, C70 1.87", "N75": "C76 1.48, C74 1.48, Si61 1.82, In50 2.39"}, "bader_charges_e": {"In50": 1.02, "P60": -0.88, "Si61": 2.98, "N75": -1.45, "sum over the atoms from the gas": 0.06}, "gap_eV": {"r²SCAN+rVV10": 1.87, "HSE06-D3(BJ)": 2.25}, "dipole_e_Å": 0.7}, {"state": "the saddle", "is": "a saddle", "energy_eV": 0.28, "lengths_Å": {"Si61–P60": 2.6, "N75–In50": 2.27, "Si61–N75": 2.09, "P60–In50": 2.5}, "angles_deg": {"N75–Si61–P60": 76, "In50–P60–Si61": 87, "Si61–N75–In50": 107, "P60–In50–N75": 76}, "imaginary_wavenumber_per_cm": 69, "bonded_neighbours_Å": {"In50": "N75 2.27, P60 2.50, P56 2.52, P44 2.56", "P60": "In54 2.49, In50 2.50, In37 2.52, Si61 2.60", "Si61": "C62 1.88, C70 1.89, C66 1.93, N75 2.09, P60 2.60", "N75": "C76 1.47, C74 1.47, Si61 2.09, In50 2.27"}, "bader_charges_e": {"In50": 1.05, "P60": -0.99, "Si61": 2.75, "N75": -1.28, "sum over the atoms from the gas": -0.03}, "gap_eV": {"r²SCAN+rVV10": 1.76, "HSE06-D3(BJ)": 2.19}, "dipole_e_Å": 0.28}, {"state": "the path's end", "is": "a minimum", "energy_eV": -0.57, "lengths_Å": {"Si61–P60": 2.27, "N75–In50": 2.08, "Si61–N75": 3.93, "P60–In50": 2.64}, "bonded_neighbours_Å": {"In50": "N75 2.08, P56 2.53, P44 2.59, P60 2.64", "P60": "Si61 2.27, In54 2.53, In37 2.57, In50 2.64", "Si61": "C70 1.86, C62 1.87, C66 1.88, P60 2.27", "N75": "C76 1.44, C74 1.45, In50 2.08"}, "bader_charges_e": {"In50": 1.15, "P60": -1.24, "Si61": 2.8, "N75": -1.19, "sum over the atoms from the gas": 0.09}, "gap_eV": {"r²SCAN+rVV10": 1.14, "HSE06-D3(BJ)": 1.8}, "dipole_e_Å": 0.26}]}, "structures": {"about": "Positions in Å of the reacting groups and the atoms that hold them, with the vacuum along +z. The slab is periodic in its plane, so two bonded atoms may be printed a cell apart. The minima and saddles are r²SCAN+rVV10's.", "the path's start": "In37 2.09 8.79 12.50; P44 4.16 4.48 12.62; In50 4.20 6.30 14.48; In54 0.01 6.33 14.11; P56 6.31 7.68 14.74; P60 2.05 7.62 14.75; Si61 3.77 6.14 18.03; C62 4.34 7.90 17.90; H63 3.84 8.42 17.08; H64 4.09 8.42 18.83; H65 5.42 7.99 17.74; C66 1.92 5.99 18.10; H67 1.59 4.98 18.34; H68 1.45 6.31 17.17; H69 1.55 6.66 18.89; C70 4.49 5.35 19.57; H71 5.56 5.51 19.66; H72 4.30 4.27 19.61; H73 4.01 5.80 20.44; C74 5.81 4.84 16.77; N75 4.38 5.20 16.60; C76 3.61 3.95 16.40; H77 6.39 5.74 17.00; H78 6.20 4.39 15.86; H79 5.93 4.11 17.58; H80 2.58 4.18 16.12; H81 3.60 3.32 17.30; H82 4.06 3.37 15.60", "the saddle": "In37 2.07 8.91 12.45; P44 4.18 4.42 12.57; In50 4.24 6.19 14.42; In54 -0.08 6.27 14.05; P56 6.32 7.58 14.74; P60 2.07 7.44 14.49; Si61 2.47 7.71 17.05; C62 3.98 8.77 17.40; H63 4.71 8.78 16.59; H64 3.65 9.80 17.57; H65 4.51 8.44 18.30; C66 1.11 9.06 16.87; H67 0.14 8.66 16.58; H68 1.42 9.79 16.11; H69 0.99 9.59 17.82; C70 1.73 6.90 18.60; H71 2.34 6.17 19.12; H72 0.77 6.43 18.36; H73 1.50 7.71 19.30; C74 4.66 5.77 17.49; N75 3.54 5.97 16.57; C76 2.69 4.77 16.62; H77 5.41 6.55 17.36; H78 5.14 4.80 17.30; H79 4.34 5.77 18.54; H80 1.84 4.87 15.94; H81 2.30 4.58 17.63; H82 3.25 3.88 16.32", "the path's end": "In37 2.10 8.85 12.47; P44 4.18 4.47 12.55; In50 4.40 5.96 14.66; In54 -0.13 6.21 14.09; P56 6.31 7.62 14.78; P60 2.12 7.28 14.51; Si61 1.89 8.39 16.48; C62 3.58 8.99 17.01; H63 4.08 9.57 16.23; H64 3.48 9.63 17.90; H65 4.23 8.15 17.26; C66 0.76 9.88 16.27; H67 -0.18 9.61 15.79; H68 1.30 10.62 15.67; H69 0.54 10.33 17.24; C70 1.18 7.20 17.72; H71 1.82 6.32 17.81; H72 0.17 6.88 17.45; H73 1.12 7.68 18.70; C74 5.45 5.10 17.39; N75 4.24 5.24 16.60; C76 3.30 4.19 16.91; H77 6.16 5.90 17.15; H78 5.96 4.13 17.25; H79 5.21 5.19 18.46; H80 2.38 4.29 16.32; H81 3.03 4.22 17.98; H82 3.70 3.17 16.71"}, "run_times": ["search for the step's paths with the learned potential PET-MAD and D3(BJ) (82 atoms): 2,212 s on 16 vCPUs (AMD EPYC).", "first guesses at the step's saddles with the learned potential PET-MAD and D3(BJ) (82 atoms): 276 s on 16 vCPUs (AMD EPYC).", "searches for saddles and their ends with a learned potential, and not DFT, 3 runs (82 atoms): 8 to 140 s each on one shared H100.", "turning groups about their bonds, with no energies: 2 s on 4 vCPUs (AMD EPYC).", "relaxations with a learned potential, and not DFT, 2 runs (82 atoms): 25 to 45 s each on one shared H100.", "checks of the proposed structures with the learned potential PET-MAD and D3(BJ), 2 runs (82 atoms): 28 to 99 s each on 8 vCPUs (AMD EPYC).", "r²SCAN+rVV10 relaxation in our DFT code, with the learned potential PET-MAD choosing the steps, 9 runs (60 to 82 atoms): 50 to 163 s each on 16 vCPUs (AMD EPYC, Intel Xeon).", "r²SCAN+rVV10 single point in our DFT code, with a search for lower electronic states, 12 runs (60 to 82 atoms): 99 to 271 s each on 16 vCPUs (AMD EPYC, Intel Xeon).", "r²SCAN+rVV10 relaxation of a molecule in our DFT code, with the learned potential PET-MAD choosing the steps (22 atoms): 36 s on 8 vCPUs (AMD EPYC).", "r²SCAN+rVV10 single point of a molecule in our DFT code, with a search for lower electronic states (22 atoms): 35 s on 8 vCPUs (AMD EPYC).", "r²SCAN+rVV10 search for saddles and their ends in our DFT code, with the learned potential PET-MAD choosing the steps (82 atoms): 1,328 s on 16 vCPUs (AMD EPYC).", "search for the lowest product with the learned potential PET-MAD and D3(BJ) (82 atoms): 254 s on 16 vCPUs (AMD EPYC).", "rev-vdW-DF2 single point of a molecule in our DFT code, with a search for lower electronic states (22 atoms): 20 s on 8 vCPUs (AMD EPYC).", "RPBE single point of a molecule in our DFT code, with a search for lower electronic states (22 atoms): 12 s on 8 vCPUs (AMD EPYC).", "HSE06-D3(BJ) single point of a molecule in our DFT code, with a search for lower electronic states (22 atoms): 12 s on one H200.", "rev-vdW-DF2 single point in our DFT code, with a search for lower electronic states (60 atoms): 63 s on 16 vCPUs (AMD EPYC).", "RPBE single point in our DFT code, with a search for lower electronic states (60 atoms): 59 s on 16 vCPUs (AMD EPYC).", "HSE06-D3(BJ) single point in our DFT code, with a search for lower electronic states (60 atoms): 15 s on one H200.", "rev-vdW-DF2 single points on 3 structures in our DFT code, with a search for lower electronic states (82 atoms): 349 s on 16 vCPUs (AMD EPYC).", "RPBE single points on 3 structures in our DFT code, with a search for lower electronic states (82 atoms): 315 s on 16 vCPUs (AMD EPYC).", "HSE06-D3(BJ) single points on 3 structures in our DFT code, with a search for lower electronic states (82 atoms): 67 s on one H200.", "r²SCAN+rVV10 force constants by finite differences in our DFT code, 4 runs (60 to 82 atoms): 321 to 1,072 s each on 16 vCPUs (AMD EPYC).", "r²SCAN+rVV10 force constants by finite differences in our DFT code (22 atoms): 260 s on 8 vCPUs (AMD EPYC)."]}